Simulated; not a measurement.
{"material": "SnS on GaSe", "family": "stacked monolayers of unlike semiconductors", "design": {"first": "GaSe", "second": "SnS"}, "what": "The band offsets of one monolayer on another. The barrier for an electron is the second sheet's conduction edge less the first's, and for a hole the first's valence edge less the second's. Where a sheet's two faces are of different elements, the one named last faces the other sheet. A polar sheet's free structure may be given either way up. No sheet's stability was tested. Structures are Cartesian, in Å.", "method": "The programs are VASP 6.6.1 (our patched build r9) and our DFT code, both without spin polarisation. Each free sheet is relaxed in r²SCAN+rVV10 in VASP, within its structure type, after a rough relaxation in PBEsol. Its band edges against the vacuum are from HSE06 in VASP, plus a shift by spin–orbit coupling. Its r²SCAN edges, which are given for comparison, are also VASP's, without the coupling. For GaSe, the spin–orbit shift is from r²SCAN in VASP. For SnS, the spin–orbit shift is from r²SCAN in VASP. A slightly strained common cell gives the spacing, the binding and the dipole that joining makes, which is added to the offsets. The stack is relaxed in r²SCAN+rVV10 in VASP, with no dipole correction, and then in our DFT code, with a dipole correction, to forces of 0.03 eV/Å. Its binding and dipole are from single points in r²SCAN+rVV10 in our DFT code, with a dipole correction and without spin–orbit coupling. The common cell stands for a twisted or incommensurate stack, on which the spacing and binding depend. The sheets' mixing of states and screening of each other are left out, as are excitons, and an alloy is one ordered cell. The check against measurements used only VASP, with spin–orbit shifts from r²SCAN, so the steps in our DFT code are untested against measurement.", "check_against_measurements": {"summary": "No barrier for electrons was scored against a measurement in this family. Five between dichalcogenides of Mo, W or Pt were missed by 0.07 eV on average (Baranowski 2017, Li 2021, Catanzaro 2023, Zhao 2024, Zhang 2025). The one that was found for another sheet, from MoS₂ into BN, is converted from two measurements for holes that disagree (Xing 2020, Huberich 2026), and the calculation is 1.3 eV under their mean. The barrier for holes failed its check, mostly through doubtful measurements that it missed by up to 2.8 eV, as from WSe₂ into SnS₂ (Zribi 2019). It was 0.4 to 0.5 eV too small into BN from three dichalcogenides (Ulstrup 2019, Sushko 2020, Magorrian 2022), and 0.4 too large from MoSe₂ into PbI₂ (Xiao 2020). From WS₂ into GaS it is 0.97 eV, against 0.58 for stoichiometric GaS and 0.92 for a sulphur-poor film (Lu 2021). The least change below is a guess from those misses. No binding energy was checked.", "properties": {"barrier for electrons": {"bar": "unchecked", "least_change_taken_as_resolved": "0.6 eV"}}, "failed": {"barrier for holes": "an error in a change of 1.12 eV, against a bar of 0.35 and 1.07 for predicting no change, mostly through three doubtful measurements among nine"}}, "caution": "Some of these results are doubtful; see the notes after them.", "first": {"name": "GaSe", "formula": "GaSe", "structure_type": "like GaSe, with pairs of bonded cations", "edges_against_the_facing_vacuum_eV": {"r2SCAN": {"valence": -6.069, "conduction": -3.491}, "HSE06": {"valence": -6.356, "conduction": -3.353}, "HSE06_with_spin_orbit_shift": {"valence": -6.333, "conduction": -3.35}}, "edges_in_this_cell's_zone": ["0.28 Å⁻¹ from Γ", "Γ"], "gap_eV": 2.983, "least_direct_gap_eV": 3.05, "vacuum_rise_from_far_to_facing_side_eV": 0.0, "before_relaxing": {"symbols": ["Se", "Ga", "Ga", "Se"], "cell": [[3.7268, 0.0, 0.0], [-1.8634, 3.227503, 0.0], [0.0, 0.0, 18.655148]], "positions": [[0.0, 2.151669, 7.0], [0.0, 0.0, 8.107574], [0.0, 0.0, 10.547574], [0.0, 2.151669, 11.655148]]}, "relaxed": {"symbols": ["Se", "Ga", "Ga", "Se"], "cell": [[3.751026, 0.0, 0.0], [-1.875513, 3.248484, 0.0], [0.0, 0.0, 18.760122]], "positions": [[-0.0, 2.165656, 7.0], [-0.0, 0.0, 8.164081], [-0.0, 0.0, 10.596041], [-0.0, 2.165656, 11.760122]]}}, "second": {"name": "SnS", "formula": "SnS", "structure_type": "puckered, like black phosphorus", "edges_against_the_facing_vacuum_eV": {"r2SCAN": {"valence": -4.925, "conduction": -3.03}, "HSE06": {"valence": -5.128, "conduction": -2.912}, "HSE06_with_spin_orbit_shift": {"valence": -5.123, "conduction": -2.997}}, "edges_in_this_cell's_zone": ["0.56 Å⁻¹ from Γ", "0.66 Å⁻¹ from Γ"], "gap_eV": 2.126, "least_direct_gap_eV": 2.324, "vacuum_rise_from_far_to_facing_side_eV": -0.0, "before_relaxing": {"symbols": ["Sn", "S", "Sn", "S"], "cell": [[4.026, 0.0, 0.0], [0.0, 4.4408, 0.0], [0.0, 0.0, 16.5864]], "positions": [[0.0, 0.177632, 9.5864], [2.013, 2.042768, 9.5864], [2.013, 2.398032, 7.0], [0.0, -0.177632, 7.0]]}, "relaxed": {"symbols": ["Sn", "S", "Sn", "S"], "cell": [[3.966142, 0.0, 0.0], [0.0, 4.347258, 0.0], [0.0, 0.0, 16.953471]], "positions": [[0.0, 0.215361, 9.953471], [1.983071, 1.958268, 9.53263], [1.983071, 2.38899, 7.0], [0.0, 4.131897, 7.420841]]}}, "alignment": "type II, with electrons in GaSe and holes in SnS, 1.71 eV apart", "barriers_from_first_into_second_eV": {"electron": 0.414, "hole": -1.271}, "stack": {"principal_strains": [[-0.0084, -0.02], [0.0213, 0.0087]], "spacing_A": 3.396, "rigid_binding_meV_per_A2": 15.28, "rise_of_second_sheet_by_the_dipole_eV": 0.061, "before_relaxing": {"symbols": ["Se", "Ga", "Ga", "Se", "Se", "Ga", "Ga", "Se", "Se", "Ga", "Ga", "Se", "Se", "Ga", "Ga", "Se", "Se", "Ga", "Ga", "Se", "Se", "Ga", "Ga", "Se", "Se", "Ga", "Ga", "Se", "Se", "Ga", "Ga", "Se", "Se", "Ga", "Ga", "Se", "Se", "Ga", "Ga", "Se", "Se", "Ga", "Ga", "Se", "Se", "Ga", "Ga", "Se", "Sn", "S", "Sn", "S", "Sn", "S", "Sn", "S", "Sn", "S", "Sn", "S", "Sn", "S", "Sn", "S", "Sn", "S", "Sn", "S", "Sn", "S", "Sn", "S", "Sn", "S", "Sn", "S", "Sn", "S", "Sn", "S"], "cell": [[9.74208, 0.0, 0.0], [2.902057, 14.585034, 0.0], [0.0, 0.0, 25.529593]], "positions": [[9.834329, 11.343915, 7.0], [9.154939, 13.369615, 8.164081], [9.154939, 13.369615, 10.596041], [9.834329, 11.343915, 11.760122], [6.345131, 10.128496, 7.0], [5.665741, 12.154195, 8.164081], [5.665741, 12.154195, 10.596041], [6.345131, 10.128496, 11.760122], [9.108815, 7.697657, 7.0], [8.429425, 9.723356, 8.164081], [8.429425, 9.723356, 10.596041], [9.108815, 7.697657, 11.760122], [2.855933, 8.913076, 7.0], [2.176543, 10.938776, 8.164081], [2.176543, 10.938776, 10.596041], [2.855933, 8.913076, 11.760122], [5.619617, 6.482237, 7.0], [4.940227, 8.507937, 8.164081], [4.940227, 8.507937, 10.596041], [5.619617, 6.482237, 11.760122], [8.383301, 4.051398, 7.0], [7.703911, 6.077098, 8.164081], [7.703911, 6.077098, 10.596041], [8.383301, 4.051398, 11.760122], [2.130418, 5.266818, 7.0], [1.451029, 7.292517, 8.164081], [1.451029, 7.292517, 10.596041], [2.130418, 5.266818, 11.760122], [4.894102, 2.835979, 7.0], [4.214713, 4.861678, 8.164081], [4.214713, 4.861678, 10.596041], [4.894102, 2.835979, 11.760122], [7.657786, 0.40514, 7.0], [6.978397, 2.430839, 8.164081], [6.978397, 2.430839, 10.596041], [7.657786, 0.40514, 11.760122], [1.404904, 1.620559, 7.0], [0.725514, 3.646259, 8.164081], [0.725514, 3.646259, 10.596041], [1.404904, 1.620559, 11.760122], [7.070645, 13.774754, 7.0], [3.489198, 1.21542, 8.164081], [3.489198, 1.21542, 10.596041], [7.070645, 13.774754, 11.760122], [3.581447, 12.559335, 7.0], [0.0, 0.0, 8.164081], [0.0, 0.0, 10.596041], [3.581447, 12.559335, 11.760122], [5.121015, 11.199092, 15.576122], [7.586132, 10.106894, 15.996963], [7.984037, 10.287528, 18.529593], [8.739148, 12.841588, 18.108752], [9.137053, 13.022222, 15.576122], [11.602169, 11.930023, 15.996963], [12.000074, 12.110657, 18.529593], [12.755185, 14.664717, 18.108752], [2.814984, 5.729705, 15.576122], [5.280101, 4.637506, 15.996963], [5.678006, 4.81814, 18.529593], [6.433116, 7.3722, 18.108752], [6.831021, 7.552834, 15.576122], [9.296138, 6.460635, 15.996963], [9.694043, 6.641269, 18.529593], [10.449154, 9.195329, 18.108752], [10.847059, 9.375963, 15.576122], [3.570095, 8.283765, 15.996963], [3.968, 8.464399, 18.529593], [4.72311, 11.018459, 18.108752], [0.508952, 0.260317, 15.576122], [5.876126, 13.753152, 15.996963], [6.274031, 13.933786, 18.529593], [4.127085, 1.902812, 18.108752], [4.52499, 2.083446, 15.576122], [6.990106, 0.991248, 15.996963], [7.388011, 1.171882, 18.529593], [8.143122, 3.725942, 18.108752], [8.541027, 3.906575, 15.576122], [1.264063, 2.814377, 15.996963], [1.661968, 2.995011, 18.529593], [2.417079, 5.549071, 18.108752]]}, "relaxed": {"symbols": ["Se", "Ga", "Ga", "Se", "Se", "Ga", "Ga", "Se", "Se", "Ga", "Ga", "Se", "Se", "Ga", "Ga", "Se", "Se", "Ga", "Ga", "Se", "Se", "Ga", "Ga", "Se", "Se", "Ga", "Ga", "Se", "Se", "Ga", "Ga", "Se", "Se", "Ga", "Ga", "Se", "Se", "Ga", "Ga", "Se", "Se", "Ga", "Ga", "Se", "Se", "Ga", "Ga", "Se", "Sn", "S", "Sn", "S", "Sn", "S", "Sn", "S", "Sn", "S", "Sn", "S", "Sn", "S", "Sn", "S", "Sn", "S", "Sn", "S", "Sn", "S", "Sn", "S", "Sn", "S", "Sn", "S", "Sn", "S", "Sn", "S"], "cell": [[9.74208, 0.0, 0.0], [2.902057, 14.585034, 0.0], [0.0, 0.0, 25.228703]], "positions": [[10.064008, 11.219689, 7.101618], [9.391332, 13.257074, 8.262972], [9.384146, 13.264926, 10.692443], [10.04906, 11.241666, 11.897709], [6.575247, 10.00909, 7.10278], [5.899599, 12.036263, 8.280021], [5.891879, 12.040297, 10.709945], [6.564064, 10.00982, 11.902757], [9.341844, 7.595712, 7.074324], [8.66558, 9.60502, 8.289453], [8.663883, 9.601563, 10.723343], [9.333833, 7.564599, 11.899949], [3.086576, 8.803046, 7.09556], [2.411403, 10.821771, 8.291962], [2.405993, 10.821364, 10.724876], [3.079692, 8.786109, 11.906172], [5.852691, 6.383784, 7.053172], [5.175115, 8.387795, 8.279652], [5.173969, 8.38388, 10.713417], [5.847239, 6.334565, 11.862885], [8.610176, 3.942536, 7.04358], [7.941721, 5.96874, 8.237994], [7.94271, 5.974376, 10.666269], [8.638854, 3.926673, 11.798053], [2.359189, 5.166891, 7.046081], [1.684802, 7.179099, 8.264038], [1.681843, 7.180409, 10.696307], [2.373746, 5.120703, 11.812826], [5.124286, 2.709999, 7.030294], [4.460121, 4.742816, 8.205931], [4.468062, 4.74367, 10.628049], [5.141713, 2.726088, 11.825061], [7.887115, 0.272339, 7.049278], [7.218781, 2.308351, 8.213954], [7.223527, 2.302772, 10.641004], [7.880716, 0.30056, 11.873485], [1.635744, 1.4855, 7.025651], [10.7148, 3.517745, 8.197119], [10.724283, 3.511461, 10.618734], [1.637749, 1.514262, 11.862264], [7.296577, 13.644655, 7.079093], [3.722032, 1.104447, 8.23096], [3.719742, 1.105523, 10.662615], [7.287757, 13.678334, 11.870682], [3.807545, 12.432205, 7.095357], [0.23488, -0.107228, 8.247139], [0.228556, -0.100877, 10.679506], [3.796431, 12.46716, 11.885442], [4.820633, 11.32745, 15.256065], [7.2762, 10.294865, 15.626695], [7.693737, 10.473704, 18.149423], [8.386926, 13.029363, 17.75153], [8.843704, 13.180026, 15.226901], [11.2835, 12.092068, 15.562177], [11.69449, 12.286275, 18.095143], [-0.261533, 0.260728, 17.720577], [2.441295, 5.928893, 15.328096], [4.87702, 4.821708, 15.584664], [5.311067, 4.987308, 18.125621], [6.065689, 7.545717, 17.798679], [6.515643, 7.750437, 15.277406], [8.918384, 6.636692, 15.638935], [9.351038, 6.825135, 18.169001], [10.104818, 9.37448, 17.781092], [10.552437, 9.526306, 15.254851], [3.233407, 8.47142, 15.671502], [3.663219, 8.653906, 18.190357], [4.385666, 11.204415, 17.786283], [0.190097, 0.438734, 15.195099], [5.517309, 13.912479, 15.543427], [5.942556, 14.095352, 18.082387], [3.735019, 2.078439, 17.773146], [4.148011, 2.254605, 15.242266], [6.603396, 1.183425, 15.563221], [7.039864, 1.323179, 18.102047], [7.746086, 3.900173, 17.848853], [8.135834, 4.08107, 15.31593], [0.863345, 3.017718, 15.56602], [1.293997, 3.147311, 18.109569], [2.024889, 5.718995, 17.853401]]}}, "notes_on_the_results": {"warnings": ["One barrier is too near zero for this method to settle the type of alignment."]}, "run_times": ["relaxation in r²SCAN+rVV10, in our DFT code (80 atoms): 100 s on 16 vCPUs (AMD EPYC).", "single point in r²SCAN+rVV10, in our DFT code, 2 runs (48 to 80 atoms): 39 to 108 s each on 16 vCPUs (AMD EPYC, Intel Xeon).", "single point in r²SCAN+rVV10, in our DFT code (32 atoms): 33 s on 8 vCPUs (Intel Xeon)."]}